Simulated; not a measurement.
{"film": "Ir", "face": "Ir(100)", "precursor": "Ir(C2H4)2Cp", "co_reactants": ["O3"], "abbreviations": {"CpH": "cyclopentadiene, C5H6", "Cp": "cyclopentadienyl, C5H5"}, "about": "A calculated cycle of thermal atomic layer deposition (ALD), in growth on one face of the film itself, so it says nothing of nucleation on another material. Its values are calculated, and use a measurement only where they say so. The precursor and the process may never have been tried, and volatility wasn't calculated. * marks an adsorbed species, (g) a gas and (s) a solid. Formulas show which atoms are joined, and no multiple bonds.", "caveat": "In rev-vdW-DF2's tests of this slab with Cl, CO and an adatom, a finer k-mesh than the energies' moved an energy of adsorption by up to 0.009 eV (0.5%), a wider cell (where the site was the same) by 0.02 eV (0.9%), and more held layers by 0.06 eV (3.3%), where the percentages are of those energies' mean size. This face is as it was cut. A real clean Ir(100) takes on a denser, nearly hexagonal top layer, which many adsorbates undo, and which wasn't calculated.", "series": ["Thermal ALD on Ir(100) with O3, in which the metal's precursor changes", "Thermal ALD on Ir(100) from Ir(C2H4)2Cp, in which the co-reactant changes", "Thermal ALD from Ir(C2H4)2Cp and O3, in which the film or its face changes"], "conditions": "Ir(C2H4)2Cp at 10 Pa for 2 s, then O3 at 100 Pa for 10 s, each followed by 5 s in vacuum.", "method": {"slab": "The slab was cut from the crystal at rev-vdW-DF2's lattice (a = 3.859 Å), and is 7.7 Å thick, with its lowest 60% of atoms held. In rev-vdW-DF2 its surface energy is 22% above that of the lowest face that was tried, (111).", "dft": "Plane-wave PAW DFT in our DFT code. Each adsorbed fragment and each step was calculated alone on a slab about 11 to 14 Å wide. Learned potentials proposed poses and paths, and rev-vdW-DF2 gave the structures and the adsorbates' harmonic vibrations. r²SCAN+rVV10, optB88-vdW and RPBE are single points on those. optB88-vdW is close kin to rev-vdW-DF2, so their agreement shows little. RPBE has no dispersion, and can leave a molecule unbound on those structures, which acts as a false barrier to its landing, so its kinetics means little for bulky precursors.", "network": "The steps were listed by rule: the loss of each ligand, the scissions of small fragments, chosen transfers of H and of ligands, and the ways to volatile products. A step outside that list may be faster. A metal complex or silane that any of our cycles doses is taken only in the pose in which it lands, even where a step makes it on the face. Some have a form that is lower by 0.2 to about 2 eV, so such a step can be far too slow. A larger ligand breaks down only by the one or two routes that a rough search with the learned potential PET-MAD found easiest, and takes H in one order. That choice matters: for one Ru precursor, adding other cycles' carbon fragments cut the growth 7 to 600 times, and the precursor's own deposition thousands of times.", "rates": "Harmonic transition-state theory, on the adsorbates' own modes less a saddle's lowest, with those under 50 cm⁻¹ raised to that, and ideal gases with their full entropy. There's no tunnelling, and equivalent paths count once. Diffusion and a molecule's landing in its adsorbed state are assumed to have no barrier. An atom joins or leaves a solid, with no barrier, as a bare adatom. On a flat face a lone one usually lies well above the solid, so the last ligand may leave more easily at a real step or island. A metal atom can also do so with one of the face's O, as at a kink, and in a further run with one halogen. Either can give etching, which may or may not be real. Where DFT's layers of a compound film's own elements, or of Al or Zn, gather into islands, atoms also pass straight between those and the solids, which can speed etching as well as growth, though a step's values are a lone adatom's. Other atoms first have to leave theirs.", "simulation": "Our own mean-field rate equations, with 15 sites a nm² and nothing fitted to measurements, ran from the clean face for up to 100 cycles. Residues can go on building up for thousands, so even a growth that isn't marked as still changing may later fall, or stop. By-products never return, one with a metal, Si or B but no C or H leaves no faster than its vapour pressure in that functional allows (where it isn't also a reactant, and the calculated solids and 100 Pa of O2 can make it up; RPBE's is often many powers of ten above the others', and can give false etching), and the face keeps its structure. In a cycle, residues stay on top and block the face, and a solid that their chemical potentials favour is only noted. The precursor was also run by itself, on the steps that all its cycles on this face share, and once more with its metal's carbides, nitrides, oxides and phosphides free to grow and one atomic layer of the film within reach. Any carbon of its own can also become graphite, with no barrier, in a third such run, and in no other. In those three its own O, and its N except on a nitride, are crowded as its other fragments are. No other solid has a surface of its own, so the model can miss the growth of an oxide that ends a real window. The cycles ended sooner only where they repeated exactly, or were very slow to integrate. Any others are marked as still changing if their deposit varied by over 5% plus 0.005 atoms a nm² in the last 30, unless they swing. A swing's mean can depend on the time steps. Bare foreign adatoms that are under 1e-20 a site name no solid, unless the face also holds islands of them, or bare carbon chains.", "crowding": "A fragment's binding weakens as in DFT's layers of it, or of one with the same two or more atoms other than H, and steeply beyond the densest, which a small cell can make too sharp for a large ligand. Any other, and NH3, is raised by the layer's spreading pressure times its van der Waals footprint, and if it's volatile by at most its binding. Any attraction in DFT's layers is left out, unless single atoms gather into islands. A gas with a calculated vapour pressure counts as volatile above 1e-4 Pa, a sharp switch that can itself start or stop the growth. Only this cycle's own layers lend their curves, so another cycle on this face may crowd the same fragment differently. A molecule that may lie on top of the layer takes almost no room, so one that evaporates slowly can pile up past a layer. A metal complex's saddle is raised as its reactants are, and any other by the mean of its two sides. There are no hydrogen bonds between unlike species, so NH3 and H2O are hindered too much. In 5678 of our rev-vdW-DF2 calculations of a fragment or a saddle in a layer of another, made after this rule was chosen, the mean rise was 0.52 eV, and 0.80 eV by this rule, whose mean error was 0.50 eV (77% of the rises' mean size). 40% of those layers were of O, CO, Cl or F, and 75% on pure metals. A full layer can jam, since a step's products need their whole size in it, which can give a false lack of growth. Growth can be very sensitive to those sizes: making one residue 7% smaller cut one cycle's a hundredfold, and giving fragments that differ only in H their own sizes, in place of one, moved some onsets by over 200 K, in several functionals alike. The model also assumes that H crowds only H, that bare metal atoms crowd only each other, that a co-reactant's own O, N, halogen, Si, B, Al or Zn species crowd only each other (but for O beside a halide or oxide precursor), and that all the rest crowd each other. In DFT's layers those groups do crowd each other. The assumption stands in for a real layer's defects and for reactions on top of it, so the groups' amounts can add up to more than a real face holds. One further run has a single group. Where a layer was calculated in two cells, and its lone fragment binds more strongly in the wider one than in the narrower, that gain is left out, as is any smaller repulsion."}, "checks_against_measurements": ["This model missed our pass mark against published processes (70% of each outcome right, and temperatures within 50 K, better than guessing their median and 75% in order). So did an earlier version, whose cases guided its changes. It ran at its own doses, on flat faces, and is fitted to no case, but wasn't built blind to any. Growth counted, self-limited or not, at any temperature that the paper tried, unless one foreign solid stayed favoured. The figures are rev-vdW-DF2's. Its new cases are too few for a pass. Of 6 processes that grew the metal, it grew it in 3, but all of those are just old cases with one more dose. In 6 that grew an oxide or a nitride, it grew no metal, but nothing else either. For 7 precursors, its temperatures of decomposition were a mean 219 K from the published ones (42% of the absolute temperature; +162 K with its sign), or 120 K (23%; +40 K) if their carbon can become graphite, against 85 K for guessing their median. Many of the published ones are only upper bounds, and one is disputed. On the old cases, which are no test of the changes, it grew the metal in 19 of the 24 that did (RPBE in 4, and rev-vdW-DF2 in 2 if every adsorbate crowds every other), and wrongly in 3 of the 11 that didn't. It was off by 78 K (16%; +58 K) in 18 lowest reported temperatures of growth, against 47 K for guessing, and by 267 K (50%; +255 K) in 8 of decomposition, or 126 K (24%; +37 K) with graphite, against 86 K. Temperatures outside 50 to 650 °C count as those ends, and without graphite 9 of the 15 precursors didn't decompose below 650 °C. Most of the processes that grew the metal burn the ligands of Ru, Rh or Ir, and none confirms the model's growth from a chloride, or of a silicide or an aluminide.", "The model also missed our pass mark on published processes for Co, Cu, Ni, Pt, W and four nitrides, with no silicide or aluminide among them. They were listed beforehand, but the model was then changed after runs on closely related cycles, and a few weren't calculated. In rev-vdW-DF2 it grew the metal in 13 of 15 that did (7 if every adsorbate crowds every other, and 4 in RPBE), though two of those were only a Cu precursor's own decomposition. The count stayed at 13 until more of nitrogen's steps were added, which made it 14, but that came after these results had been seen, so the gain is no test. It grew the metal in just 2 of 12 more that had been set aside as poorer tests. It grew a conducting nitride in 2 of 10 that did, and only from 450 °C. Of 28 that gave an oxide, another nitride or nothing, it wrongly grew the conductor in 11 (4 with that crowding), and nothing in 14. With O₂ or O₃ as the only co-reactant, all 12 processes of Co, Cu, Ni and W really gave oxides, but it gave the metal in 7. It was off by a mean 122 K (23% of the absolute temperature; +89 K with its sign) in 11 lowest reported temperatures of growth, most of all on the nitrides, against 79 K for guessing their median. In 11 temperatures of decomposition, many only bounds and none on Cu or Ni, it was off by 264 K (51%; +264 K), or 135 K (26%; +84 K) with graphite, against 66 K. Those figures count as 650 °C the 2 that didn't grow below that, and the 7 that didn't decompose (1 with graphite).", "Against the tabulated enthalpies of 26 whole reactions of 12 precursors (halides, carbonyls and RuO₄), for each molecule of precursor, the mean absolute error was 1.57 eV (47% of the mean size) in rev-vdW-DF2, 1.59 (47%) in r²SCAN+rVV10, 1.94 (57%) in optB88-vdW and 1.76 (52%) in RPBE. Every one was too far uphill in every method, so the methods' spread doesn't show this error. VASP repeated three of them in all but RPBE, and was a further 0.05 to 0.36 eV uphill (2% to 13% of the error). In rev-vdW-DF2, 93 differences between them of over 0.3 eV (5.1 on average) were 15% off, and 95% had the right sign. So rev-vdW-DF2 missed our pass mark (0.5 eV and 15%). For 3 that burn two precursors' ligands, the mean absolute error was 5.53 eV (8.9% of the mean size) in rev-vdW-DF2, 4.46 (7.1%) in r²SCAN+rVV10, 5.67 (9.1%) in optB88-vdW and 4.88 (7.8%) in RPBE. So rev-vdW-DF2 missed our pass mark (the same).", "Against 15 barriers of small molecules on Ru, Rh, Ir and NiAl, derived from measurements (three are those of functionals that match molecular beams, one of them RPBE), the mean absolute error was 0.41 eV (46% of the mean size) in rev-vdW-DF2, 0.50 (55%) in r²SCAN+rVV10, 0.35 (39%) in optB88-vdW and 0.16 (18%) in RPBE. On average rev-vdW-DF2 put the 7 from the gas 0.56 eV (77%) too low, the 5 splittings on the surface 0.29 eV (31%) too low and the 3 recombinations 0.28 eV (22%) too high. In rev-vdW-DF2, 29 differences between them of over 0.2 eV (0.87 on average) were 58% off, and 86% had the right sign. So rev-vdW-DF2 missed our pass mark (0.2 eV and 25%, with differences under 50% off and 85% right in sign). RPBE met it. Trends between faces are barely tested. No measured case had a halogen, a precursor or a large ligand, or was on Mo or a silicide.", "Against 9 binding energies of H, O and small molecules on Ru, Rh and Ir, derived from measurements, the mean absolute error was 0.33 eV (29% of the mean size) in rev-vdW-DF2, 0.49 (43%) in r²SCAN+rVV10, 0.33 (29%) in optB88-vdW and 0.29 (25%) in RPBE. In rev-vdW-DF2, all of them were too strong. RPBE's error is mostly that of NH₃ and two alkanes, which it binds too weakly or not at all. In rev-vdW-DF2, 7 differences between them of over 0.2 eV (0.61 on average) were 25% off, and 100% had the right sign. So rev-vdW-DF2 missed our pass mark (0.2 eV and 25%, with differences under 50% off and 85% right in sign). Trends between faces are barely tested. No measured case had a halogen, a precursor or a large ligand, or was on Mo or a compound."], "this_network": {"fragments": 97, "steps": {"with a saddle": 155, "with no saddle on their lowest proposed path": 2, "with an estimated top": 4, "dropped, since a fragment of theirs falls apart by itself": 2, "left out for want of a value": 1}, "layers": 13, "left_out": ["C2H5* → CH3* + CH2*"]}, "how_steps_are_given": "Each functional's list is the reaction energy and the barrier (electronic, in eV), and log10 of the rate constant per second at 200, 300 and 400 °C. All are for the bare face, and count from reactants that lie apart, so crowding changes them. A rate is the constant times each reactant's coverage, and a landing's is for one site at its dose's pressure. The bonds and the prefactor are rev-vdW-DF2's, and the prefactor goes with the electronic barrier at 300 °C. The lists of fastest steps rank only scissions, chosen transfers and desorption, and not additions or most other reverse steps, which may be faster.", "cycle": {"simulation": "rev-vdW-DF2's at 225 °C", "outcome": "self-limited growth", "its last cycle's balance for each Ir atom, to two figures, without traces but with side reactions, which an endless supply of gas can make huge": "Ir(C2H4)2Cp(g) + 7.6e+06 O3(g) → Ir(s) + 0.12 C2H4(g) + 8.7 CO2(g) + 0.62 H2(g) + 1.1e+07 O2(g) + 5.6 H2O(g)", "route": "One closed route along that cycle's net flows, for one unit of Ir. Others run beside it, so its net reaction needn't be the balance.", "net": {"reaction": "Ir(C2H4)2Cp(g) + 49/2 O3(g) → Ir(s) + 9 CO2(g) + 49/2 O2(g) + 13/2 H2O(g)", "electronic energy, and free energy at 200, 300 and 400 °C with each gas at 1 bar, in eV": {"rev-vdW-DF2": [-84.52, -94.01, -96.09, -98.11], "r²SCAN+rVV10": [-96.09, -105.59, -107.66, -109.69], "optB88-vdW": [-85.75, -95.24, -97.32, -99.35], "RPBE": [-87.62, -97.11, -99.19, -101.21]}, "agreement": "The functionals agree on the sign at 300 °C, where they differ by up to 11.57 eV, or 12% of its mean size.", "by_other_methods": {"about": "Enthalpy at 298 K, partly from measurement. The gases and the solid's free atoms are in each method, in Gaussians, with rev-vdW-DF2's vibrations. The atoms condense by their elements' measured enthalpies of sublimation (CRC Handbook, 2000), and a compound forms from its elements in rev-vdW-DF2. It has no spin–orbit coupling, whose lowering of a heavy atom would put deposition further downhill. No rate or simulation uses it. Against the tabulated enthalpies of 12 reductions of gaseous halides and oxides by H₂, the mean absolute error was 0.46 eV (20% of the mean size) in ωB97M-V, 0.55 (23%) in ωB97M(2) and 0.35 (15%) in CCSD(T). So ωB97M-V missed our pass mark (0.5 eV and 15%). On the 26 reactions by which the slabs' methods were checked, the mean absolute error was 0.72 eV (21% of the mean size) in ωB97M-V, 0.85 (25%) in ωB97M(2) and 0.32 (9.4%) in CCSD(T). On the 3 that burn ligands, the mean absolute error was 1.68 eV (2.7% of the mean size) in ωB97M-V, 1.68 (2.7%) in ωB97M(2) and 0.32 (2.1%) in CCSD(T) (on the 1 that gave a value). No scored case had Rh or Ir.", "enthalpy_at_25_°C_eV": {"CCSD(T)": -93.19, "ωB97M-V": -100.6, "ωB97M(2)": -99.08}}}, "doses": [{"dose": "Ir(C2H4)2Cp", "sum": "Ir(C2H4)2Cp(g) + 13/2 O* → Ir(s) + CCHCHC* + CHCCHC* + CO2(g) + 9/2 H2O(g)", "steps": [{"step": "Ir(C2H4)2Cp(g) → Ir(C2H4)2(Cp)*", "rev-vdW-DF2": [-1.6, 0.0, 3.7, 3.6, 3.6], "r²SCAN+rVV10": [-2.0, 0.0, 3.7, 3.6, 3.6], "optB88-vdW": [-1.54, 0.0, 3.7, 3.6, 3.6], "RPBE": [0.09, 0.09, -1.9, -1.6, -1.4]}, {"step": "Ir(C2H4)2(Cp)* + O* → Ir(cyclo[CCHCHCHCH])(C2H4)2* + OH*", "note": "Its top is the highest of several saddles.", "rev-vdW-DF2": [-3.51, 0.2, 11.6, 11.7, 11.8], "r²SCAN+rVV10": [-3.83, 0.2, 11.6, 11.7, 11.8], "optB88-vdW": [-3.36, 0.23, 11.2, 11.4, 11.5], "RPBE": [-2.63, 0.37, 9.8, 10.2, 10.5], "bonds_at_the_saddle": "C–H 1.34 Å, H–O 1.36 Å", "log10_prefactor": 13.5}, {"step": "Ir(cyclo[CCHCHCHCH])(C2H4)2* → Ir(C2H4)2* + cyclo[CCHCHCHCH]*", "rev-vdW-DF2": [-0.08, 0.49, 7.9, 8.8, 9.4], "r²SCAN+rVV10": [-0.13, 0.49, 7.9, 8.8, 9.4], "optB88-vdW": [-0.12, 0.48, 8.0, 8.9, 9.5], "RPBE": [-0.23, 0.47, 8.1, 8.9, 9.5], "bonds_at_the_saddle": "Ir–C 2.91 Å", "log10_prefactor": 13.1}, {"step": "Ir(C2H4)2* → Ir(C2H4)* + C2H4*", "rev-vdW-DF2": [-0.24, 0.19, 10.7, 11.0, 11.3], "r²SCAN+rVV10": [-0.2, 0.2, 10.6, 10.9, 11.2], "optB88-vdW": [-0.28, 0.18, 10.9, 11.2, 11.4], "RPBE": [-0.37, 0.2, 10.6, 11.0, 11.2], "bonds_at_the_saddle": "Ir–C 2.99 Å", "log10_prefactor": 12.7}, {"step": "cyclo[CCHCHCHCH]* → cyclo[CCCHCHCH]* + H*", "rev-vdW-DF2": [-0.08, 0.54, 8.5, 9.3, 9.9], "r²SCAN+rVV10": [-0.18, 0.5, 8.9, 9.7, 10.2], "optB88-vdW": [-0.03, 0.6, 7.8, 8.8, 9.4], "RPBE": [-0.08, 0.54, 8.4, 9.3, 9.9], "bonds_at_the_saddle": "C–H 1.51 Å", "log10_prefactor": 14.1}, {"step": "cyclo[CCCHCHCH]* → CCHCHCHC*", "rev-vdW-DF2": [-0.36, 0.94, 4.6, 6.3, 7.5], "r²SCAN+rVV10": [-0.5, 1.04, 3.5, 5.4, 6.8], "optB88-vdW": [-0.32, 0.83, 5.8, 7.3, 8.3], "RPBE": [-0.27, 0.72, 6.9, 8.2, 9.1], "bonds_at_the_saddle": "C–C 2.06 Å", "log10_prefactor": 14.5}, {"step": "Ir(C2H4)* → Ir* + C2H4*", "rev-vdW-DF2": [0.26, 5.0, 6.3, 7.2], "r²SCAN+rVV10": [0.28, 0.68, 5.1, 6.4, 7.2], "optB88-vdW": [0.24, 5.1, 6.3, 7.2], "RPBE": [0.52, 1.0, 1.7, 3.6, 4.8], "bonds_at_the_saddle": "Ir–C 3.28 Å", "log10_prefactor": 12.4}, {"step": "C2H4* → CH2CH* + H*", "times": "2", "rev-vdW-DF2": [-0.41, 0.29, 11.2, 11.4, 11.5], "r²SCAN+rVV10": [-0.57, 0.18, 12.3, 12.3, 12.3], "optB88-vdW": [-0.24, 0.45, 9.4, 10.0, 10.3], "RPBE": [-0.2, 0.47, 9.2, 9.8, 10.2], "bonds_at_the_saddle": "C–H 1.47 Å", "log10_prefactor": 13.9}, {"step": "CH2CH* → C2H2* + H*", "times": "2", "rev-vdW-DF2": [-0.76, 0.27, 10.6, 11.0, 11.4], "r²SCAN+rVV10": [-0.83, 0.22, 11.0, 11.4, 11.7], "optB88-vdW": [-0.77, 0.27, 10.5, 11.0, 11.3], "RPBE": [-0.74, 0.26, 10.6, 11.1, 11.4], "bonds_at_the_saddle": "C–H 1.44 Å", "log10_prefactor": 13.4}, {"step": "C2H2* → CHC* + H*", "times": "2", "rev-vdW-DF2": [0.21, 0.94, 4.5, 6.1, 7.2], "r²SCAN+rVV10": [0.11, 0.92, 4.7, 6.2, 7.3], "optB88-vdW": [0.27, 1.0, 3.9, 5.6, 6.8], "RPBE": [0.26, 0.98, 4.1, 5.7, 6.9], "bonds_at_the_saddle": "C–H 1.47 Å", "log10_prefactor": 14.3}, {"step": "2 CHC* → CHCCHC*", "rev-vdW-DF2": [0.23, 1.59, -4.1, -1.1, 1.0], "r²SCAN+rVV10": [0.32, 1.7, -5.3, -2.1, 0.1], "optB88-vdW": [0.22, 1.63, -4.5, -1.5, 0.7], "RPBE": [0.25, 1.61, -4.2, -1.2, 0.9], "bonds_at_the_saddle": "C–C 1.84 Å", "log10_prefactor": 12.9}, {"step": "Ir* → Ir(s)", "reaction_energy_eV": {"rev-vdW-DF2": -0.85, "r²SCAN+rVV10": -0.91, "optB88-vdW": -0.74, "RPBE": -0.7}}, {"step": "CCHCHCHC* + O* → CCHCHCHCO*", "rev-vdW-DF2": [0.07, 0.72, 5.4, 6.8, 7.7], "r²SCAN+rVV10": [0.24, 0.91, 3.5, 5.2, 6.4], "optB88-vdW": [0.09, 0.67, 6.0, 7.3, 8.1], "RPBE": [-0.14, 0.57, 7.1, 8.1, 8.9], "bonds_at_the_saddle": "C–O 1.99 Å", "log10_prefactor": 13.1}, {"step": "CCHCHCHCO* → CHCHCHC* + CO*", "rev-vdW-DF2": [-1.02, 0.25, 10.4, 10.9, 11.2], "r²SCAN+rVV10": [-1.19, 0.16, 11.4, 11.7, 11.9], "optB88-vdW": [-1.02, 0.27, 10.2, 10.7, 11.1], "RPBE": [-1.16, 0.19, 11.0, 11.3, 11.6], "bonds_at_the_saddle": "C–C 1.71 Å", "log10_prefactor": 13.1}, {"step": "CHCHCHC* → CCHCHC* + H*", "rev-vdW-DF2": [-0.2, 0.56, 8.5, 9.4, 10.0], "r²SCAN+rVV10": [-0.32, 0.51, 9.0, 9.8, 10.4], "optB88-vdW": [-0.15, 0.61, 8.0, 8.9, 9.6], "RPBE": [-0.16, 0.59, 8.1, 9.1, 9.7], "bonds_at_the_saddle": "C–H 1.42 Å", "log10_prefactor": 14.3}, {"step": "CO* + O* → CO2*", "rev-vdW-DF2": [0.86, 0.95, 2.3, 4.0, 5.2], "r²SCAN+rVV10": [0.84, 1.04, 1.4, 3.3, 4.6], "optB88-vdW": [0.95, 1.0, 1.4, 3.2, 4.5], "RPBE": [1.14, 1.14, -0.6, 1.6, 3.1], "bonds_at_the_saddle": "C–O 1.71 Å", "log10_prefactor": 12.4}, {"step": "CO2* → CO2(g)", "rev-vdW-DF2": [0.3, 0.3, 13.0, 13.1, 13.1], "r²SCAN+rVV10": [0.59, 0.59, 10.5, 11.6, 12.3], "optB88-vdW": [0.24, 0.24, 13.0, 13.1, 13.1], "RPBE": [-0.64, 0.0, 13.0, 13.1, 13.1], "log10_prefactor": 15.7}, {"step": "2 OH* → H2O* + O*", "times": "9/2", "rev-vdW-DF2": [0.47, 0.47, 9.8, 10.8, 11.4], "r²SCAN+rVV10": [0.59, 0.59, 8.5, 9.7, 10.6], "optB88-vdW": [0.47, 0.47, 9.8, 10.8, 11.3], "RPBE": [0.35, 0.35, 10.9, 11.2, 11.5], "bonds_at_the_saddle": "O–H 1.22 Å, H–O 1.22 Å", "log10_prefactor": 14.9}, {"step": "H2O* → H2O(g)", "times": "9/2", "rev-vdW-DF2": [0.56, 0.56, 9.5, 10.3, 10.9], "r²SCAN+rVV10": [0.72, 0.72, 7.8, 9.0, 9.7], "optB88-vdW": [0.56, 0.56, 9.5, 10.3, 10.9], "RPBE": [0.14, 0.14, 13.0, 13.1, 13.1], "log10_prefactor": 15.3}, {"step": "H* + O* → OH*", "times": "8", "rev-vdW-DF2": [-0.02, 0.82, 5.0, 6.5, 7.5], "r²SCAN+rVV10": [-0.02, 0.93, 3.8, 5.5, 6.7], "optB88-vdW": [-0.04, 0.86, 4.6, 6.1, 7.2], "RPBE": [-0.07, 0.84, 4.8, 6.2, 7.3], "bonds_at_the_saddle": "O–H 1.40 Å", "log10_prefactor": 13.6}]}, {"dose": "O3", "sum": "CCHCHC* + CHCCHC* + 49/2 O3(g) → 8 CO2(g) + 49/2 O2(g) + 2 H2O(g) + 13/2 O*", "steps": [{"step": "CHCCHC* → 2 CHC*", "rev-vdW-DF2": [-0.23, 1.36, -0.3, 2.1, 3.9], "r²SCAN+rVV10": [-0.32, 1.38, -0.5, 1.9, 3.7], "optB88-vdW": [-0.22, 1.4, -0.8, 1.7, 3.5], "RPBE": [-0.25, 1.36, -0.3, 2.1, 3.9], "bonds_at_the_saddle": "C–C 1.84 Å", "log10_prefactor": 14.1}, {"step": "O3(g) → O2* + O*", "times": "49/2", "note": "No minimum was found for O3*, whose pieces stand for it.", "rev-vdW-DF2": [-5.43, 0.0, 5.1, 5.0, 5.0], "r²SCAN+rVV10": [-5.93, 0.0, 5.1, 5.0, 5.0], "optB88-vdW": [-5.52, 0.0, 5.1, 5.0, 5.0], "RPBE": [-4.49, 0.0, 5.1, 5.0, 5.0]}, {"step": "O2* → O2(g)", "times": "49/2", "rev-vdW-DF2": [2.0, 2.0, -4.0, -0.4, 2.1], "r²SCAN+rVV10": [1.94, 1.94, -3.5, 0.0, 2.5], "optB88-vdW": [2.02, 2.02, -4.3, -0.6, 1.9], "RPBE": [1.32, 1.32, 3.2, 5.5, 7.1], "log10_prefactor": 17.1}, {"step": "CCHCHC* + O* → CCHCHCO*", "rev-vdW-DF2": [-0.09, 1.01, 1.8, 3.6, 4.9], "r²SCAN+rVV10": [0.03, 1.08, 1.0, 3.0, 4.4], "optB88-vdW": [-0.21, 0.92, 2.7, 4.4, 5.6], "RPBE": [-0.31, 1.05, 1.4, 3.3, 4.7], "bonds_at_the_saddle": "C–O 2.13 Å", "log10_prefactor": 12.5}, {"step": "CCHCHCO* → CHCHC* + CO*", "rev-vdW-DF2": [0.79, 5.3, 6.8, 7.8], "r²SCAN+rVV10": [-0.83, 0.75, 5.7, 7.1, 8.0], "optB88-vdW": [-0.7, 0.82, 5.0, 6.5, 7.5], "RPBE": [-0.8, 0.77, 5.5, 6.9, 7.9], "bonds_at_the_saddle": "C–C 1.65 Å", "log10_prefactor": 13.7}, {"step": "CHCHC* + O* → CHCHCO*", "rev-vdW-DF2": [-0.12, 0.76, 4.9, 6.2, 7.2], "r²SCAN+rVV10": [-0.05, 0.88, 3.6, 5.2, 6.3], "optB88-vdW": [-0.09, 0.78, 4.6, 6.0, 7.0], "RPBE": [-0.29, 0.82, 4.2, 5.7, 6.8], "bonds_at_the_saddle": "C–O 2.00 Å", "log10_prefactor": 12.9}, {"step": "CHCHCO* → C2H2* + CO*", "rev-vdW-DF2": [-1.49, 0.05, 12.3, 12.4, 12.5], "r²SCAN+rVV10": [-1.59, 0.04, 12.5, 12.6, 12.6], "optB88-vdW": [-1.53, 0.07, 12.2, 12.3, 12.3], "RPBE": [-1.63, 0.05, 12.3, 12.4, 12.5], "bonds_at_the_saddle": "C–C 1.70 Å", "log10_prefactor": 12.9}, {"step": "C2H2* + O* → CHCHO*", "rev-vdW-DF2": [0.42, 1.32, -1.3, 1.1, 2.9], "r²SCAN+rVV10": [0.38, 1.36, -1.8, 0.8, 2.6], "optB88-vdW": [0.41, 1.33, -1.4, 1.1, 2.8], "RPBE": [0.44, 1.35, -1.7, 0.8, 2.6], "bonds_at_the_saddle": "C–O 1.91 Å", "log10_prefactor": 12.7}, {"step": "CHCHO* → HCO* + CH*", "rev-vdW-DF2": [-0.62, 1.0, 3.1, 4.8, 6.1], "r²SCAN+rVV10": [-0.67, 1.11, 1.9, 3.9, 5.3], "optB88-vdW": [-0.52, 1.01, 3.0, 4.8, 6.1], "RPBE": [-0.6, 0.88, 4.4, 5.9, 7.0], "bonds_at_the_saddle": "C–C 1.88 Å", "log10_prefactor": 13.7}, {"step": "CHC* + O* → CHCO*", "times": "2", "rev-vdW-DF2": [0.01, 1.58, -3.9, -1.0, 1.1], "r²SCAN+rVV10": [0.12, 1.69, -5.1, -1.9, 0.3], "optB88-vdW": [-0.01, 1.53, -3.4, -0.5, 1.5], "RPBE": [-0.21, 1.57, -3.9, -0.9, 1.1], "bonds_at_the_saddle": "C–O 1.89 Å", "log10_prefactor": 12.9}, {"step": "CHCO* → CO* + CH*", "times": "2", "rev-vdW-DF2": [-1.29, 0.5, 8.6, 9.5, 10.1], "r²SCAN+rVV10": [-1.47, 0.51, 8.5, 9.4, 10.0], "optB88-vdW": [-1.27, 0.49, 8.7, 9.5, 10.1], "RPBE": [-1.4, 0.52, 8.4, 9.3, 10.0], "bonds_at_the_saddle": "C–C 1.86 Å", "log10_prefactor": 13.9}, {"step": "HCO* → CO* + H*", "times": "4", "rev-vdW-DF2": [-0.87, 0.71, 7.1, 8.4, 9.3], "r²SCAN+rVV10": [-0.95, 0.84, 5.7, 7.2, 8.3], "optB88-vdW": [-0.91, 0.65, 7.7, 8.9, 9.7], "RPBE": [-1.19, 0.41, 10.3, 11.0, 11.5], "bonds_at_the_saddle": "C–H 1.17 Å", "log10_prefactor": 14.6}, {"step": "CO* + O* → CO2*", "times": "8", "values": "as above"}, {"step": "CO2* → CO2(g)", "times": "8", "values": "as above"}, {"step": "CH* + O* → HCO*", "times": "3", "rev-vdW-DF2": [0.26, 0.91, 2.9, 4.6, 5.8], "r²SCAN+rVV10": [0.32, 1.0, 1.9, 3.8, 5.1], "optB88-vdW": [0.23, 0.84, 3.7, 5.2, 6.3], "RPBE": [0.28, 0.93, 2.7, 4.4, 5.7], "bonds_at_the_saddle": "C–O 1.99 Å", "log10_prefactor": 12.6}, {"step": "H* + O* → OH*", "times": "4", "values": "as above"}, {"step": "2 OH* → H2O* + O*", "times": "2", "values": "as above"}, {"step": "H2O* → H2O(g)", "times": "2", "values": "as above"}]}]}, "competing_reactions": {"fastest_steps_of_each_reactant_and_ligand": {"Ir(C2H4)2(Cp)*": [{"step": "Ir(C2H4)2(Cp)* + O* → Ir(cyclo[CCHCHCHCH])(C2H4)2* + OH*", "values": "as above"}, {"step": "Ir(C2H4)2(Cp)* → Ir(C2H4)2* + (Cp)*", "note": "Its top is the highest of several saddles.", "rev-vdW-DF2": [-4.13, 0.2, 10.4, 10.7, 10.9], "r²SCAN+rVV10": [-4.46, 0.2, 10.4, 10.7, 10.9], "optB88-vdW": [-4.04, 0.2, 10.4, 10.7, 10.9], "RPBE": [-3.4, 0.18, 10.6, 10.9, 11.1], "bonds_at_the_saddle": "Ir–C 2.59 Å", "log10_prefactor": 12.5}, {"step": "Ir(C2H4)2(Cp)* + O* → Ir(C2H4)2* + cyclo[CH(O)CHCHCHCH]*", "note": "Its top isn't a converged saddle, but is held where a learned potential's was.", "rev-vdW-DF2": [-3.36, 0.28, 8.8, 9.3, 9.7], "r²SCAN+rVV10": [-3.7, 0.27, 9.0, 9.5, 9.8], "optB88-vdW": [-3.27, 0.29, 8.7, 9.2, 9.6], "RPBE": [-2.59, 0.31, 8.5, 9.1, 9.5], "log10_prefactor": 11.8}, {"step": "Ir(C2H4)2(Cp)* → Ir(C2H4)2Cp(g)", "rev-vdW-DF2": [1.6, 1.6, 0.5, 3.5, 5.5], "r²SCAN+rVV10": [2.0, 2.0, -3.7, 0.0, 2.5], "optB88-vdW": [1.54, 1.54, 1.2, 4.0, 5.9], "RPBE": [-0.09, 0.0, 13.0, 13.1, 13.1], "log10_prefactor": 17.6}], "C2H4*": [{"step": "C2H4* → CH2CH* + H*", "values": "as above"}, {"step": "C2H4* + O* → CH2CH* + OH*", "rev-vdW-DF2": [-0.43, 0.93, 3.7, 5.2, 6.3], "r²SCAN+rVV10": [-0.58, 0.89, 4.1, 5.5, 6.5], "optB88-vdW": [-0.28, 1.02, 2.7, 4.4, 5.6], "RPBE": [-0.28, 1.07, 2.2, 4.0, 5.2], "bonds_at_the_saddle": "C–H 1.38 Å, H–O 1.23 Å", "log10_prefactor": 13.4}, {"step": "C2H4* → 2 CH2*", "rev-vdW-DF2": [-0.02, 1.13, 1.7, 3.7, 5.1], "r²SCAN+rVV10": [-0.1, 1.11, 2.0, 3.9, 5.3], "optB88-vdW": [0.02, 1.21, 1.0, 3.1, 4.6], "RPBE": [0.04, 1.25, 0.5, 2.7, 4.2], "bonds_at_the_saddle": "C–C 1.98 Å", "log10_prefactor": 13.7}, {"step": "C2H4* → C2H4(g)", "rev-vdW-DF2": [1.68, 1.68, -0.7, 2.3, 4.4], "r²SCAN+rVV10": [1.92, 1.92, -3.2, 0.2, 2.6], "optB88-vdW": [1.63, 1.63, -0.1, 2.8, 4.8], "RPBE": [0.92, 0.92, 7.4, 9.0, 10.1], "log10_prefactor": 17.1}], "(Cp)*": [{"step": "(Cp)* → CHCHCHCHCH*", "rev-vdW-DF2": [0.34, 0.94, 3.0, 4.7, 5.9], "r²SCAN+rVV10": [0.29, 0.91, 3.4, 5.0, 6.2], "optB88-vdW": [0.36, 0.99, 2.5, 4.3, 5.6], "RPBE": [0.38, 0.98, 2.6, 4.4, 5.6], "bonds_at_the_saddle": "C–C 1.98 Å", "log10_prefactor": 13.0}, {"step": "(Cp)* + O* → cyclo[CCHCHCHCH]* + OH*", "rev-vdW-DF2": [0.54, 1.08, 1.6, 3.5, 4.8], "r²SCAN+rVV10": [0.5, 1.09, 1.6, 3.5, 4.8], "optB88-vdW": [0.56, 1.14, 1.0, 3.0, 4.4], "RPBE": [0.55, 1.15, 0.9, 2.9, 4.3], "bonds_at_the_saddle": "C–H 1.71 Å, H–O 1.05 Å", "log10_prefactor": 13.0}, {"step": "(Cp)* → cyclo[CCHCHCHCH]* + H*", "rev-vdW-DF2": [0.57, 1.29, 1.0, 3.2, 4.8], "r²SCAN+rVV10": [0.51, 1.31, 0.8, 3.0, 4.6], "optB88-vdW": [0.6, 1.32, 0.7, 2.9, 4.5], "RPBE": [0.62, 1.33, 0.7, 2.9, 4.5], "bonds_at_the_saddle": "C–H 1.62 Å", "log10_prefactor": 14.6}]}, "the_precursor_alone": {"about": "One dose and purge of the precursor on the clean face at 400 °C, in rev-vdW-DF2's simulation.", "gases_given_off_less_taken_up_per_nm2": {"H2(g)": 6.9, "Ir(C2H4)2Cp(g)": -1.6, "C2H4(g)": 0.12}, "left_on_each_nm2": {"CHCCHC*": 2.9, "C*": 2.1}, "one_of_its_routes": "Ir(C2H4)2Cp(g) → Ir(s) + 2 CHCCHC* + 9/2 H2(g) + C*", "steps": [{"step": "Ir(C2H4)2Cp(g) → Ir(C2H4)2(Cp)*", "values": "as above"}, {"step": "Ir(C2H4)2(Cp)* → Ir(C2H4)2* + (Cp)*", "values": "as above"}, {"step": "Ir(C2H4)2* → Ir(C2H4)* + C2H4*", "values": "as above"}, {"step": "(Cp)* → CHCHCHCHCH*", "values": "as above"}, {"step": "CHCHCHCHCH* → CHCHCCHCH* + H*", "note": "Its lowest proposed path had no saddle. Any further barrier is the height of a pose on that path over the lowest one.", "rev-vdW-DF2": [-0.85, 0.0, 13.0, 13.1, 13.1], "r²SCAN+rVV10": [-1.06, 0.0, 13.0, 13.1, 13.1], "optB88-vdW": [-0.8, 0.0, 13.0, 13.1, 13.1], "RPBE": [-0.77, 0.0, 13.0, 13.1, 13.1], "log10_prefactor": 13.1}, {"step": "CHCHCCHCH* → CHCHCCHC* + H*", "rev-vdW-DF2": [0.44, 1.2, 1.8, 3.9, 5.3], "r²SCAN+rVV10": [0.37, 1.21, 1.7, 3.8, 5.2], "optB88-vdW": [0.48, 1.25, 1.3, 3.4, 4.9], "RPBE": [0.5, 1.24, 1.3, 3.4, 4.9], "bonds_at_the_saddle": "C–H 1.46 Å", "log10_prefactor": 14.4}, {"step": "CHCHCCHC* → CHCCHC* + CH*", "rev-vdW-DF2": [-0.4, 1.25, 0.4, 2.7, 4.2], "r²SCAN+rVV10": [-0.44, 1.28, 0.2, 2.5, 4.1], "optB88-vdW": [-0.26, 1.3, -0.1, 2.2, 3.9], "RPBE": [-0.42, 1.24, 0.6, 2.8, 4.4], "bonds_at_the_saddle": "C–C 2.03 Å", "log10_prefactor": 13.7}, {"step": "Ir(C2H4)* → Ir* + C2H4*", "values": "as above"}, {"step": "C2H4* → CH2CH* + H*", "times": "2", "values": "as above"}, {"step": "CH2CH* → C2H2* + H*", "times": "2", "values": "as above"}, {"step": "C2H2* → CHC* + H*", "times": "2", "values": "as above"}, {"step": "2 CHC* → CHCCHC*", "values": "as above"}, {"step": "CH* → C* + H*", "rev-vdW-DF2": [0.09, 1.03, 3.5, 5.2, 6.5], "r²SCAN+rVV10": [0.01, 1.06, 3.3, 5.0, 6.3], "optB88-vdW": [0.13, 1.09, 2.9, 4.8, 6.1], "RPBE": [0.14, 1.08, 3.0, 4.8, 6.1], "bonds_at_the_saddle": "C–H 1.46 Å", "log10_prefactor": 14.3}, {"step": "2 H* → H2*, with no saddle by assumption", "times": "9/2", "note": "Many starts of H2* fell apart as they relaxed on the learned potential PET-MAD, so the simulation lets it split and rejoin with no saddle, beside any path that has one. DFT didn't test that.", "reaction_energy_eV": {"rev-vdW-DF2": 1.24, "r²SCAN+rVV10": 1.51, "optB88-vdW": 1.13, "RPBE": 1.04}}, {"step": "H2* → H2(g)", "times": "9/2", "rev-vdW-DF2": [0.05, 0.05, 11.7, 11.6, 11.6], "r²SCAN+rVV10": [0.07, 0.07, 11.5, 11.5, 11.4], "optB88-vdW": [0.06, 0.06, 11.5, 11.5, 11.5], "RPBE": [-0.03, 0.0, 12.6, 12.3, 12.2], "log10_prefactor": 12.1}, {"step": "Ir* → Ir(s)", "values": "as above"}]}, "by_thermodynamics": {"about": "Each reactant's most favourable overall reaction by itself or with the film, whatever its rate, among the calculated solids and this network's gases, by rev-vdW-DF2's free energy at 300 °C.", "Ir(C2H4)2Cp": {"reaction": "Ir(C2H4)2Cp(g) → Ir(s) + 23/4 C(s) + 13/4 CH4(g)", "electronic energy, and free energy at 200, 300 and 400 °C with each gas at 1 bar, in eV": {"rev-vdW-DF2": [-5.13, -6.44, -6.68, -6.92], "r²SCAN+rVV10": [-5.27, -6.58, -6.82, -7.06], "optB88-vdW": [-5.21, -6.52, -6.77, -7.0], "RPBE": [-4.32, -5.63, -5.88, -6.11]}, "agreement": "The functionals agree on the sign at 300 °C, where they differ by up to 0.94 eV, or 14% of its mean size."}, "O3": {"reaction": "3/2 Ir(s) + O3(g) → 3/2 IrO2(s)", "electronic energy, and free energy at 200, 300 and 400 °C with each gas at 1 bar, in eV": {"rev-vdW-DF2": [-5.52, -4.38, -4.16, -3.93], "r²SCAN+rVV10": [-6.27, -5.12, -4.9, -4.68], "optB88-vdW": [-5.96, -4.81, -4.59, -4.37], "RPBE": [-4.19, -3.04, -2.82, -2.6]}, "agreement": "The functionals agree on the sign at 300 °C, where they differ by up to 2.08 eV, or 51% of its mean size."}}, "decomposition_in_the_gas": {"method": "Single points in Gaussian bases in our DFT code, on PBE0-D3(BJ) structures, for the single steps that a search with the learned potential OrbMol-v2 found likeliest. Saddles have transition-state theory's rates, and bonds that break without one a ceiling, from rejoining at every collision. The rates are for 10 Pa of the vapour in 100 Pa of N2, and are forward ones alone, so less is lost where the products rejoin. Surfaces, chains and routes of several steps aren't counted, and can be far faster. Against 5 measured rates of silanes' and aluminium alkyls' eliminations at high pressure, the rates were off by a mean factor of 18.1 in ωB97M-V, 19.8 in PBE0-D3(BJ) and 86.0 in r²SCAN-D4. As free-energy barriers, in ωB97M-V, 8 differences between them of over 0.2 eV (0.68 on average) were 29% off, and 100% had the right sign. So ωB97M-V missed our pass mark (tenfold, with differences under 50% off and 85% right in sign). No transition metal's rate was checked, nor the slowing at low pressure. These rates aren't in the simulation.", "Ir(C2H4)2Cp": {"fastest_at_400_°C": "Ir(C2H4)2Cp → Ir(C2H4)Cp + C2H4", "log10 of a ceiling on the calculated channels' forward rate per second at 200, 300 and 400 °C": {"ωB97M-V": [-3.6, 0.2, 2.9], "PBE0-D3(BJ)": [-4.6, -0.6, 2.2], "r²SCAN-D4": [-4.5, -0.5, 2.4], "ωB97M(2)": [-5.3, -1.1, 1.8], "CCSD(T)": [-4.0, -0.1, 2.7]}}, "O3": {"fastest_at_400_°C": "O3 → O2 + O", "log10 of a ceiling on the calculated channels' forward rate per second at 200, 300 and 400 °C": {"ωB97M-V": [0.5, 1.8, 2.7], "PBE0-D3(BJ)": [0.5, 1.8, 2.7], "r²SCAN-D4": [-1.4, 0.2, 1.4], "ωB97M(2)": [0.3, 1.6, 2.5], "CCSD(T)": [-1.6, 0.1, 1.3]}}}}, "simulated_growth": {"about": "Simulated every 25 °C. Growth is the metal's atoms a nm² in the last cycle, and counts from 0.15. It's unlimited, as in chemical vapour deposition, if it's over 30 or if a dose of the precursor by itself still deposits over a quarter as much after 200 to 1,900 s of it, on the shared steps, which lack any traps or routes that this cycle's add. That deposit may then still be changing, by tenfold or more. What one reactant deposits otherwise is named at about that share, and etching is a net loss of the metal. Such rates assume an endless supply of gas. Self-limited growth needn't be saturated, since the cycle may clear the residues that stop a reactant by itself. A window is where growth is self-limited, the metal's share of the deposit is within 9 at.% of the film's, the precursor doesn't go on depositing with its residues, and no foreign solid is named. One is named only if it's favoured at the end of every dose (in unlimited growth, of the precursor's), among the elements and the incomplete set of compounds, nearly all binary, that were calculated. The face also has to hold over one atom a nm² of each of its foreign elements, even if only in whole ligands, so a solid may be favoured within a window too. Of several, the one that gains most for each of its atoms is named, though another may be more stable. Where the cycles swing, and no solid passes that test in all of them, one that passes it in over half of them is named. All four functionals put every checked deposition from a halide, a carbonyl or RuO4 too far uphill, by about half of its enthalpy's mean size, so a lack of growth, or etching, may be false even where they agree.", "doubt": "The precursor's carbon has no sink in the model's main runs, so any that stays shuts the face, and limits the growth by assumption. A lack of deposition by the precursor alone, or a window's upper end, is therefore no sign that it's stable. In the other limit, if its carbon can also become graphite with no barrier, which may be too easy, the precursor alone first goes on depositing at 250 °C in rev-vdW-DF2. Only bare C atoms and chains become graphite, so any other fragments can jam the face, and delay that by over 100 K. IrO2 or IrO3 leaves as fast as its vapour pressure in the model allows at 325 to 650 °C in rev-vdW-DF2; 500 to 650 °C in r²SCAN+rVV10; 350 to 650 °C in optB88-vdW. That rate is an upper bound, and the pressure can be several powers of ten off, so any etching, onset or end of growth there is unsure. Up to 400 °C the film is etched as IrO3 in only some functionals (400 °C in rev-vdW-DF2; 400 °C in optB88-vdW; 50 to 400 °C in RPBE), so that may be their error. At 50 °C that gas's vapour pressure is about 1e-21 Pa in rev-vdW-DF2, 1e-30 Pa in r²SCAN+rVV10, 1e-22 Pa in optB88-vdW and 1e2 Pa in RPBE.", "rev-vdW-DF2": {"outcomes": {"50 to 375 °C": "self-limited growth", "400 to 650 °C": "etching"}, "°C": [100, 150, 200, 250, 300, 350, 400], "Ir in a cycle": [1.6, 0.98, 2.2, 2.2, 2.2, 1.7, -4.8], "Ir from the precursor alone, with no sink for its carbon": [0, 0, 0, 0, 0, 0, 0], "Ir from the precursor alone, if its residues can form solids, and its carbon graphite, with no barrier": [0, 0, 0, 2.5, 4.5, 17, 370], "still_changing_in_the_last_cycle": "100 °C", "C left in broken ligands by its first dose": [15, 16, 16, 17, 16, 15, 14]}, "r²SCAN+rVV10": {"outcomes": {"50 °C": "no growth of Ir, with solid IrO2 favoured", "75 °C": "self-limited growth, with solid IrO2 favoured", "100 to 550 °C": "self-limited growth", "575 to 650 °C": "etching"}, "°C": [100, 150, 200, 250, 300, 350, 400], "Ir in a cycle": [1.7, 1.4, 2.2, 2.3, 2.3, 2.2, 2.1], "Ir from the precursor alone, with no sink for its carbon": [0, 0, 0, 0, 0, 0, 0], "Ir from the precursor alone, if its residues can form solids, and its carbon graphite, with no barrier": [0, 0, 0, 0.0057, 3.1, 6.5, 45], "still_changing_in_the_last_cycle": "125 °C", "C left in broken ligands by its first dose": [15, 16, 16, 17, 17, 16, 15], "at_50_°C_where_the_cycles_give_no_growth": {"left_on_each_nm2": {"O*": 13, "CHCHO*": 4.2, "cyclo[CCCHCH(O)CH]*": 0.73, "CCCHO*": 0.1}, "most_limiting_step": "cyclo[CCCHCH(O)CH]* → CHCCCHCHO*, in the dose and purge of O3. Its barrier on the bare face is 1.13 eV. Made ten times faster both ways, it raises the growth a few cycles later from 2.1e-05 to 8.9e-05, the most of 30 tried that pile up no residue. Over the last 20 of 200 more cycles the mean growth is 0.00022 with that haste, and 1.9e-05 without."}}, "optB88-vdW": {"outcomes": {"50 °C": "self-limited growth, with solid IrO2 favoured", "75 to 375 °C": "self-limited growth", "400 to 650 °C": "etching"}, "°C": [100, 150, 200, 250, 300, 350, 400], "Ir in a cycle": [2.0, 2.1, 2.5, 2.5, 2.4, 2.1, -0.15], "Ir from the precursor alone, with no sink for its carbon": [0, 0, 0, 0, 0, 0, 0], "Ir from the precursor alone, if its residues can form solids, and its carbon graphite, with no barrier": [0, 0, 0, 2.7, 4.3, 8.3, 140], "C left in broken ligands by its first dose": [15, 16, 16, 16, 16, 14, 14]}, "RPBE": {"outcomes": {"50 to 650 °C": "etching"}, "°C": [100, 150, 200, 250, 300, 350, 400], "Ir in a cycle": [-1500, -16000000, -15000000, -14000000, -12000000, -11000000, -10000000], "Ir from the precursor alone, with no sink for its carbon": [0, 0, 0, 0, 0, 0, 0], "Ir from the precursor alone, if its residues can form solids, and its carbon graphite, with no barrier": [0, 0, 0, 0, 0, 0, 0], "C left in broken ligands by its first dose": [0, 0.007, 0.013, 0.023, 0.036, 0.052, 0.07]}, "rev-vdW-DF2, if every adsorbate crowds every other": {"50 to 225 °C": "no growth of Ir, with solid IrO2 favoured", "250 to 275 °C": "no growth of Ir, with solid C favoured", "300 to 325 °C": "self-limited growth, with solid C favoured", "350 °C": "self-limited growth", "375 to 650 °C": "etching"}}, "one_simulated_cycle": {"about": "Cycle 3 of rev-vdW-DF2's simulation at 225 °C, on each nm². Only the largest amounts are given.", "doses": [{"dose": "Ir(C2H4)2Cp", "gases_given_off_less_taken_up": {"H2O(g)": 7.5, "CO2(g)": 2.9, "Ir(C2H4)2Cp(g)": -2.2, "H2(g)": 1.4, "C2H4(g)": 0.27, "CO(g)": 0.067}, "left_after_its_purge": {"CHCCHC*": 1.3, "CHCHCCH*": 1.2, "CCHCHC*": 0.74, "CHCHCCHCH*": 0.5, "CHCHCCHC*": 0.19, "C*": 0.052}}, {"dose": "O3", "gases_given_off_less_taken_up": {"O2(g)": 26000000, "O3(g)": -17000000, "CO2(g)": 17, "H2O(g)": 5.2}, "left_after_its_purge": {"O*": 13}}]}, "simulated_window_up_to_400_°C": {"rev-vdW-DF2": "50 to 375 °C", "r²SCAN+rVV10": "100 to 400 °C", "optB88-vdW": "75 to 375 °C", "RPBE": "none", "agreement": "The functionals disagree on whether there is one.", "rev-vdW-DF2, if every adsorbate crowds every other": "350 °C", "rev-vdW-DF2, if the steps whose tops weren't found have no barrier": "50 to 375 °C", "what the precursor's own deposition leaves of each window if its carbon can also become graphite with no barrier": {"rev-vdW-DF2": "50 to 225 °C", "r²SCAN+rVV10": "100 to 275 °C", "optB88-vdW": "75 to 225 °C"}, "caveat": "Within rev-vdW-DF2's window, a long dose of the precursor by itself favours solid C. It might go on decomposing on that solid, which the model can't show, so a real window may end far lower.", "solids_within_a_cycle": "At 225 °C rev-vdW-DF2 favours solid C after Ir(C2H4)2Cp, by 0.68 eV an atom; and IrO2 after O3, by 0.49 eV an atom. The model keeps such atoms on top, for another dose to remove, so a real film may be less pure, or that solid.", "self-limited growth, without the window's other conditions": {"rev-vdW-DF2": "50 to 375 °C", "r²SCAN+rVV10": "75 to 400 °C", "optB88-vdW": "50 to 375 °C", "RPBE": "none"}}}